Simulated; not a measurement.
{"formula": "ZnF2", "space_group": "P4_2/mnm", "property": "the electronic and static permittivities, Born charges and optical vibrations at Γ", "method": {"name": "the dielectric response, starting from the crystal as relaxed in r²SCAN+rVV10", "program": "our DFT code", "run_in": "r²SCAN+rVV10", "as_run": ["Our DFT code calculated the response to a field by perturbation theory in r²SCAN, and the vibrations at Γ from displacements in r²SCAN+rVV10, for the relaxed crystal."], "by_quantity": ["birefringence: r²SCAN, of the electrons alone, at long wavelengths; in size", "electronic permittivity: r²SCAN", "refractive index: r²SCAN, of the electrons alone, at long wavelengths"], "in_general": "Perturbation theory gives the electronic permittivity and, except in most magnets, the Born charges. Where it can't take the ground state's functional, another stands in. Harmonic vibrations give the ions' part. Against measurements, r²SCAN's electronic permittivity was typically 5% off (HSE06's 2%), at worst 31% high or 66% low, and the top frequency 3%. Across 120 crystals, r²SCAN's static permittivity was typically 4% off below 20, and 21% above. Our DFT code gives the electrons' response and force constants. A repeat uses VASP. Our own scripts take slopes where runs give only forces or Berry phases, impose symmetry and sum rules, find the modes, and apply Gonze and Lee's formulas."}, "notes": ["Our DFT code calculated the response to a field by perturbation theory in r²SCAN, and the vibrations at Γ from displacements in r²SCAN+rVV10, for the relaxed crystal."], "structure": {"cell": {"a": 4.681, "c": 3.122}, "sites": [["Zn", "2a", 0, 0, 0], ["F", "4f", 0.3029, 0.3029, 0]], "relaxed_in": "r²SCAN+rVV10", "starting_structure": "a measured one from the Crystallography Open Database"}, "values": {"electronic_permittivity": "2.42 (in r²SCAN)", "static_permittivity": 7.5, "refractive_index": "1.555 (in r²SCAN)", "birefringence": "0.032 (in r²SCAN)", "lowest_optical_vibration_at_Γ_in_cm⁻¹": 45, "highest_vibration_at_Γ_without_the_longitudinal_shift_in_cm⁻¹": 530, "highest_vibration_at_Γ_with_the_longitudinal_shift_in_cm⁻¹": 530}, "notes_on_the_results": {"notes": ["Electronic permittivity ε∞, with the ions held: 2.39 in the plane of a and b and 2.48 along c, with a mean of 2.42. Well below the gap and above the vibrations, the mean gives a refractive index of 1.555, and the birefringence is 0.032, with the higher index for a field along c.", "Born charges in e, as means over directions: Zn +2.29, F −1.15 (principal values −1.52, −1.21 and −0.71).", "Static permittivity, with the ions free and the cell held: 8.07 in the plane of a and b and 6.29 along c, with a mean of 7.48. Of the 5.06 that the ions add to the mean, 2.90 comes from the vibration at 165 cm⁻¹ (kinetic energy 73% F and 27% Zn), 1.27 from that at 303 cm⁻¹ (63% F and 37% Zn) and 0.82 from that at 401 cm⁻¹ (87% F and 13% Zn). The polar vibrations' mean frequency, weighted by what each adds and taken over inverse squares, is 200 cm⁻¹.", "Optical vibrations at Γ, without the longitudinal shift, in cm⁻¹: 45, 118, 165* (×2), 250* (×2), 250, 254 (×2), 303*, 354, 368, 401* (×2), 530. Those marked * are infrared-active. The lowest one's kinetic energy is 100% F, and the highest one's 100% F. With the field that a long polar wave brings, the polar vibrations reach 517 cm⁻¹ at most, so the highest frequency is still the 530 of one that isn't polar."]}, "run_times": {"this_calculation": ["Our DFT code, r²SCAN+rVV10 finite-difference Γ-point phonons with their ground state (6 atoms, 128 k-points): 63 s on 4 vCPUs (Intel Xeon).", "Our DFT code, r²SCAN DFPT permittivity and Born charges with their ground state (6 atoms, 128 k-points): 51 s on 4 vCPUs (Intel Xeon).", "Together these used 7.6 vCPU-minutes."]}}